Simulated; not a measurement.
{"formula": "ZnSnVF6", "space_group": "P-31c", "property": "orbital make-up of the electronic states", "method": {"name": "r²SCAN+U (U = 1 eV on V), with Löwdin's projections of the states", "program": "our DFT code", "known_error": "In our tests on eleven compounds of Cr to Ni, VASP's U, which acts on other orbitals than our DFT code's, gave the d states 1 to 9 points more of the valence edge, in one made the lowest empty state another band's, and moved the d states' centre up by up to 0.4 eV and the anion's p down by up to 0.6 in the five where those were compared, while another choice of orbitals often changes a share by 10 to 60% of itself."}, "notes": ["Our DFT code projects the states on free atoms' orbitals, made orthogonal by Löwdin's method, and our own script averages over energy, so counts and shares are approximate.", "A shell's centre is the mean energy of the middle 80% of its filled states, over all its element's atoms, and its marks are the means around their 10% and 90% points. Its count includes its share of the bonds, so a formally empty shell has one too.", "What a shell has below the lowest energy that is counted, as in the 2s bands of N, O and F, is left out, so its count can be short.", "In our tests against measurement (in arXiv:1505.05245 and arXiv:2007.11150), r²SCAN put the d states of Zn and Cd 1.6 to 3.2 eV too high.", "Energies are from the valence-band top, and states are counted down to −12 eV, or −17 for Zn 3d and Sn 5s. A shell may have gaps between its marks, so its centre is a mean and needn't be a level. Weight in a distant band can pull a mark far out, and the centre too.", "The U lowers the filled states of the shell that it acts on and raises the empty ones, so these figures depend on its size.", "The shares of the highest filled and the lowest empty state are means over any states that are degenerate with them. Those within 0.3 eV can differ, since a flatter band nearby can outweigh that state.", "The rest of the states lies in shells that aren't named, such as most elements' outer s, or in no orbital, as between the atoms. Most metals' empty p shells aren't projected on, so their neighbours' counts and shares take in part of that weight.", "These states are calculated without spin–orbit coupling, which would split Sn 5p.", "The remaining notes are on the crystal's structure and ground state.", "In our tests on five chlorides and bromides, the gap in r²SCAN with a U was up to 1.5 eV too narrow. We have tested no fluoride, whose gap may be several eV too narrow.", "r²SCAN+U can choose the wrong magnetic order, or give one to a crystal that really has none."], "caution": "The crystal's structure or ground state is in some doubt; see the notes after the results.", "structure": {"cell": {"a": 5.416, "c": 10.153}, "sites": [["Zn", "2c", "1/3", "2/3", 0.25], ["Sn", "2b", 0, 0, 0], ["V", "2d", "2/3", "1/3", 0.25], ["F", "12i", 0.0072, 0.362, 0.1414]], "relaxed_in": "r²SCAN+U (U = 1 eV on V)", "starting_structure": "a calculated one from the Alexandria database"}, "values": {"filled_shells": {"Zn 3d": {"electrons_per_atom": 10.0, "centre_eV": -6.67, "lower_mark_eV": -8.1, "upper_mark_eV": -4.6}, "Sn 5s": {"electrons_per_atom": 1.9, "centre_eV": -5.36, "lower_mark_eV": -9.3, "upper_mark_eV": -2.5}, "Sn 5p": {"electrons_per_atom": 0.6, "centre_eV": -7.03, "lower_mark_eV": -8.2, "upper_mark_eV": -5.1}, "V 3d": {"electrons_per_atom": 3.4, "centre_eV": -0.73, "lower_mark_eV": -6.6, "upper_mark_eV": -0.1}, "F 2p": {"electrons_per_atom": 5.7, "centre_eV": -6.43, "lower_mark_eV": -8.1, "upper_mark_eV": -4.9}}, "shares_within_0.3_eV_of_the_valence_band_top_percent": {"V 3d": 92, "F 2p": 7, "the rest": 1}, "shares_within_0.3_eV_of_the_conduction_band_bottom_percent": {"Sn 5p": 57, "F 2p": 7, "V 3d": 4, "the rest": 32}, "shares_of_the_highest_filled_state_percent": {"V 3d": 87, "F 2p": 11, "Sn 5s": 1}, "shares_of_the_lowest_empty_state_percent": {"Sn 5p": 54, "F 2p": 8, "V 3d": 1, "the rest": 37}, "other_spins_edge_below_the_valence_band_top_eV": 2.27, "other_spins_edge_above_the_conduction_band_bottom_eV": 0.11, "top_and_bottom_have_opposite_spins": false}, "ground_state": {"method": "r²SCAN+U", "program": "our DFT code", "energy_above_hull_meV_per_atom": 76, "magnetic_order": "ferromagnetic", "kind_of_order_is_decided_in_this_method": false}, "notes_on_the_results": {"notes": ["The remaining notes are on the crystal's structure and ground state.", "The magnetic order is undecided, since the lowest states are too close to rank with confidence.", "The gap depends on the order: in r²SCAN+U and on the same k-points, another state, with opposed spins and no net moment, has a gap that is 0.11 eV wider."]}, "run_times": {"this_property": ["Our DFT code, r²SCAN+U single point with density of states (18 atoms, 108 k-points, 864-point k-mesh for the density of states, spin-polarised): 31 s on 16 vCPUs (AMD EPYC)."]}}